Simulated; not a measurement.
{"formula": "Ni3Rh3Cu", "space_group": "P6_3/m", "property": "plasma frequency and Fermi velocity", "method": {"name": "r²SCAN", "program": "The DFT code and BoltzTraP2 26.3.1", "known_error": "In our tests on 28 metals, its plasma frequencies missed the measured ones by 13% in the median and were mostly too high, most of all in the magnets Fe and FeSn, at 1.7 and 2.6 times the measured."}, "notes": ["BoltzTraP2 interpolated the bands from 2706 irreducible k-points. The sums over the Fermi surface are at 300 K, without spin–orbit coupling. The plasma frequency is Drude's, unscreened. All electrons are taken to have one mean free path λ, which isn't calculated. Correlations that make electrons heavier are left out.", "These are the figures of the magnetic order that is given, and can change much with that order.", "The remaining notes are on the crystal's structure and ground state.", "r²SCAN can give a metal moments that are too large, or that the real one lacks, and can choose the wrong order."], "caution": "The crystal's structure or ground state is in some doubt; see the notes after the results.", "structure": {"cell": {"a": 6.886, "c": 4.207}, "sites": [["Ni", "6h", 0.0409, 0.2251, 0.25], ["Rh", "6h", 0.4675, 0.3752, 0.25], ["Cu", "2c", "1/3", "2/3", 0.25]], "relaxed_in": "r²SCAN", "starting_structure": "a calculated one from the Alexandria database"}, "values": {"plasma_frequency_eV": 3.97, "rms_fermi_velocity_1e5_m_per_s": 2.57, "resistivity_times_mean_free_path_1e-16_ohm_m2": 11.9, "lowest_plasma_frequency_eV": 3.69, "highest_plasma_frequency_eV": 4.47, "resistivity_times_mean_free_path_along_best_axis_1e-16_ohm_m2": 8.14, "resistivity_times_mean_free_path_along_worst_axis_1e-16_ohm_m2": 15.4, "spin_polarisation_of_current_percent": 60}, "ground_state": {"method": "r²SCAN", "program": "dft", "energy_above_hull_meV_per_atom": 66, "magnetic_order": "ferromagnetic"}, "notes_on_the_results": {"notes": ["The plasma frequency is 3.69 eV in the ab plane and 4.47 along c, with a root mean square of 3.97.", "The resistivity times λ is 15.4 × 10⁻¹⁶ Ω m² in the ab plane and 8.14 along c, with a harmonic mean of 11.9.", "The mean plasma frequency is 3.54 eV for the majority spin and 1.78 eV for the minority spin, which add in squares. In these sums the two spins have 0.14 and 0.99 states per eV and atom, with root-mean-square velocities of 6.48 and 1.23 × 10⁵ m/s. With one relaxation time, the current's spin polarisation is 60%, in favour of the majority spin.", "The remaining notes are on the crystal's structure and ground state.", "The ground state leaves out spin–orbit coupling, which is strong on Rh, and can change or remove the moments, and with them the order and any gap."]}, "run_times": {"this_property": ["r²SCAN single point with band energies, 26 runs (14 atoms, 588 k-points, spin-polarised): from 21 s (bands at 204 k-points) to 98 s (bands at 244 k-points) on 16 vCPUs, summing to 27 min.", "BoltzTraP2, band interpolation and Boltzmann transport, 5 runs (14 atoms): from 15 s (22 bands, 54 irreducible k-points) to 79 s (22 bands, 2,706 irreducible k-points) on 4 vCPUs (AMD EPYC), summing to 2.6 min.", "Together these used 7.3 vCPU-hours."]}}